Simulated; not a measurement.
{"formula": "BaIr4Ge6", "space_group": "I-42m", "property": "electric field gradients and quadrupole couplings", "method": {"name": "r²SCAN", "program": "dft", "known_error": "These runs use's own PAW data, which differ from the ground state's."}, "notes": ["The gradients are for atoms at rest. Vzz is the tensor's principal value of largest size. A coupling is the size of eQVzz/h, for the isotope's tabulated quadrupole moment Q (Stone, IAEA, INDC(NDS)-0833, 2021). A site's number counts its element's sites in the structure's order.", "Spin–orbit coupling is left out, which can move the gradients at and beside Ir. In our tests it moved some heavy elements' by next to nothing, and Bi's in Bi₂Se₃ by over half."], "caution": "Some of these results are doubtful; see the notes after them.", "values": {"sites": {"Ba": {"Vzz_1e21_V_per_m2": 16.1, "asymmetry": 0.0, "isotope": "137Ba", "quadrupole_coupling_size_MHz": 92.1, "highest_NQR_line_MHz": 46.0}, "Ir": {"Vzz_1e21_V_per_m2": 12.9, "asymmetry": 0.29, "Vzz_axis": "at right angles to c", "isotope": "191Ir", "quadrupole_coupling_size_MHz": 255, "highest_NQR_line_MHz": 129}, "Ge1": {"Vzz_1e21_V_per_m2": 18.5, "asymmetry": 0.32, "isotope": "73Ge", "quadrupole_coupling_size_MHz": 87.9, "highest_NQR_line_MHz": 14.5}, "Ge2": {"Vzz_1e21_V_per_m2": -15.4, "asymmetry": 0.18, "isotope": "73Ge", "quadrupole_coupling_size_MHz": 73.0, "highest_NQR_line_MHz": 12.1}}}, "structure": {"cell": {"a": 6.752, "c": 8.972}, "sites": [["Ba", "2a", 0, 0, 0], ["Ir", "8i", 0.1739, 0.1739, 0.4089], ["Ge", "4c", 0, 0.5, 0], ["Ge", "8i", 0.1755, 0.1755, 0.6922]], "relaxed_in": "r²SCAN", "starting_structure": "a calculated one from the Open Quantum Materials Database"}, "ground_state": {"method": "r²SCAN", "program": "dft", "energy_above_hull_meV_per_atom": 61, "magnetic_order": "none"}, "notes_on_the_results": {"notes": ["By Löwdin's projections in the DFT code, Ir's d orbitals hold 8.06 electrons, and dxy + dx²−y² − (dxz + dyz)/2 − dz² is +0.11, with z along the axis of Vzz. These counts move charge from anions to cations, so they compare only between sites with like neighbours, and to about 0.03 electron. A positive imbalance makes Vzz more positive, but uneven p orbitals, which aren't counted, often outweigh it.", "The gradient at Ir is less sure than the known error says.", "At Ba, Ge1 and Ge2, a coarser mesh of k-points may change the gradient by up to a quarter, or by 0.04 × 10²¹ V/m² where it is small."]}, "run_times": {"this_property": ["r²SCAN single point with electric field gradients (11 atoms, 10×10×10 k-mesh): 1.9 min on 4 vCPUs (Intel Xeon).", "r²SCAN single point with electric field gradients on a coarser k-mesh as a check (11 atoms, 432 k-points): 59 s on 4 vCPUs (Intel Xeon).", "r²SCAN single point (11 atoms, 432 k-points): 57 s on 4 vCPUs (Intel Xeon).", "Together these used 15 vCPU-minutes."]}}